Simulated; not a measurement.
{"series": "on α-cristobalite SiO₂(101) with 4.9 single silanols per nm²: first Ta(NtBu)L₃ binds at O–H and loses L as HL; and in this step H₂O replaces the grafted group's L with OH, releasing HL", "what_changes": "the ligand L", "about": "These values are gathered from the members' own records, and the series may have further members that aren't given here. A pair of members is compared in the methods that have both. The methods disagree on it if two put it in opposite orders, each by more than any stated margin, and it's otherwise too close to tell if one is within that margin. Signs are counted likewise. A percentage is null where the mean size is within the margin. Agreement between methods doesn't show that they're right.", "quantities": [{"quantity": "the adsorption energy, in eV", "methods_and_checks": ["Plane-wave PAW DFT on slabs in VASP 6.6.1, with no zero-point terms. A learned potential proposed the structures, r²SCAN+rVV10 converged them, and any other method is a single point on those. This sort of step missed our check against measurements. Against 4 measured apparent activation energies, of silanes with silica's OH and of water with Al–CH₃, with zero-point terms added, r²SCAN+rVV10 was off by 0.27 eV on average (31% of their mean size), and too low in 2. On the same structures the error was 0.26 eV (30%) in HSE06-D3(BJ), 0.28 eV (33%) in rev-vdW-DF2, 0.48 eV (56%) in RPBE. Of 5 differences over 0.3 eV between those cases, r²SCAN+rVV10 had the right sign in 3, and was off by 0.45 eV (55%) on average. One reference was measured in supercritical CO₂, and one is our slope through two measured rates. No barrier of a metal precursor, or on a nitride, was checked. As a rough test of energies, one molecule's ligand exchanges in r²SCAN+rVV10 released this share of a whole cycle's measured heat, which includes the film's condensation: 72% for Al₂O₃. These checks, and any counts of repeated searches, are from calculations in our DFT code, another code. On our DFT code's structures for 81 cases, VASP's barriers and energies differed from that code's by a mean 0.016 eV in r²SCAN+rVV10 (1.4% of their mean size), by 0.009 eV or less in HSE06-D3(BJ) and RPBE (under 1%), and by 0.031 eV in rev-vdW-DF2 (3%). In the 38 quickest of 64 cases that were repeated whole, r²SCAN+rVV10's values differed by a median 0.013 eV (1%). But three of those searches ended with another path or site, and had values up to fourfold, or 1.5 eV, apart. RPBE has no dispersion term, so can put a state that dispersion binds, as it does a large adsorbed molecule, far too high. The methods' agreement is therefore also counted without it."], "members": [{"member": "NEtMe", "note": "Its own record lists a doubt. Its largest rise ends at a product far above its lowest.", "r²SCAN+rVV10": -0.74, "HSE06-D3(BJ)": -0.7, "rev-vdW-DF2": -0.7, "RPBE": -0.26}, {"member": "NMe₂", "r²SCAN+rVV10": -0.68, "HSE06-D3(BJ)": -0.61, "rev-vdW-DF2": -0.61, "RPBE": -0.24}], "agreement": {"margin": 0.03, "all methods but RPBE": {"on_each_member's_sign": {"agree": 2, "disagree": 0}, "on_each_pair's_order": {"agree": 1, "disagree": 0}}, "all methods": {"on_each_member's_sign": {"agree": 2, "disagree": 0}, "on_each_pair's_order": {"agree": 0, "disagree": 0, "too_close_to_tell": 1}}, "HSE06-D3(BJ) against r²SCAN+rVV10": {"on_each_member's_sign": {"agree": 2, "disagree": 0}, "on_each_pair's_order": {"agree": 1, "disagree": 0}, "mean_difference": 0.055, "mean_absolute_difference_as_percent_of_the_mean_size": 7.7, "mean_absolute_difference_in_changes_between_members_as_percent_of_their_mean_size": 50.0}, "rev-vdW-DF2 against r²SCAN+rVV10": {"on_each_member's_sign": {"agree": 2, "disagree": 0}, "on_each_pair's_order": {"agree": 1, "disagree": 0}, "mean_difference": 0.055, "mean_absolute_difference_as_percent_of_the_mean_size": 7.7, "mean_absolute_difference_in_changes_between_members_as_percent_of_their_mean_size": 50.0}, "RPBE against r²SCAN+rVV10": {"on_each_member's_sign": {"agree": 2, "disagree": 0}, "on_each_pair's_order": {"agree": 0, "disagree": 0, "too_close_to_tell": 1}, "mean_difference": 0.46, "mean_absolute_difference_as_percent_of_the_mean_size": 64.8, "mean_absolute_difference_in_changes_between_members_as_percent_of_their_mean_size": 66.7}}}, {"quantity": "the reaction energy, in eV", "methods_and_checks": ["Plane-wave PAW DFT on slabs in VASP 6.6.1, with no zero-point terms. A learned potential proposed the structures, r²SCAN+rVV10 converged them, and any other method is a single point on those. This sort of step missed our check against measurements. Against 4 measured apparent activation energies, of silanes with silica's OH and of water with Al–CH₃, with zero-point terms added, r²SCAN+rVV10 was off by 0.27 eV on average (31% of their mean size), and too low in 2. On the same structures the error was 0.26 eV (30%) in HSE06-D3(BJ), 0.28 eV (33%) in rev-vdW-DF2, 0.48 eV (56%) in RPBE. Of 5 differences over 0.3 eV between those cases, r²SCAN+rVV10 had the right sign in 3, and was off by 0.45 eV (55%) on average. One reference was measured in supercritical CO₂, and one is our slope through two measured rates. No barrier of a metal precursor, or on a nitride, was checked. As a rough test of energies, one molecule's ligand exchanges in r²SCAN+rVV10 released this share of a whole cycle's measured heat, which includes the film's condensation: 72% for Al₂O₃. These checks, and any counts of repeated searches, are from calculations in our DFT code, another code. On our DFT code's structures for 81 cases, VASP's barriers and energies differed from that code's by a mean 0.016 eV in r²SCAN+rVV10 (1.4% of their mean size), by 0.009 eV or less in HSE06-D3(BJ) and RPBE (under 1%), and by 0.031 eV in rev-vdW-DF2 (3%). In the 38 quickest of 64 cases that were repeated whole, r²SCAN+rVV10's values differed by a median 0.013 eV (1%). But three of those searches ended with another path or site, and had values up to fourfold, or 1.5 eV, apart. RPBE has no dispersion term, so can put a state that dispersion binds, as it does a large adsorbed molecule, far too high. The methods' agreement is therefore also counted without it."], "members": [{"member": "NEtMe", "note": "Its own record lists a doubt. Its largest rise ends at a product far above its lowest.", "r²SCAN+rVV10": -0.52, "HSE06-D3(BJ)": -0.4, "rev-vdW-DF2": -0.47, "RPBE": -0.74}, {"member": "NMe₂", "note": "In RPBE another of its products lies lower.", "r²SCAN+rVV10": -0.46, "HSE06-D3(BJ)": -0.35, "rev-vdW-DF2": -0.4, "RPBE": -0.66}], "agreement": {"margin": 0.03, "all methods but RPBE": {"on_each_member's_sign": {"agree": 2, "disagree": 0}, "on_each_pair's_order": {"agree": 1, "disagree": 0}}, "all methods": {"on_each_member's_sign": {"agree": 2, "disagree": 0}, "on_each_pair's_order": {"agree": 1, "disagree": 0}}, "HSE06-D3(BJ) against r²SCAN+rVV10": {"on_each_member's_sign": {"agree": 2, "disagree": 0}, "on_each_pair's_order": {"agree": 1, "disagree": 0}, "mean_difference": 0.115, "mean_absolute_difference_as_percent_of_the_mean_size": 23.5, "mean_absolute_difference_in_changes_between_members_as_percent_of_their_mean_size": 16.7}, "rev-vdW-DF2 against r²SCAN+rVV10": {"on_each_member's_sign": {"agree": 2, "disagree": 0}, "on_each_pair's_order": {"agree": 1, "disagree": 0}, "mean_difference": 0.055, "mean_absolute_difference_as_percent_of_the_mean_size": 11.2, "mean_absolute_difference_in_changes_between_members_as_percent_of_their_mean_size": 16.7}, "RPBE against r²SCAN+rVV10": {"on_each_member's_sign": {"agree": 2, "disagree": 0}, "on_each_pair's_order": {"agree": 1, "disagree": 0}, "mean_difference": -0.21, "mean_absolute_difference_as_percent_of_the_mean_size": 42.9, "mean_absolute_difference_in_changes_between_members_as_percent_of_their_mean_size": 33.3}}}]}